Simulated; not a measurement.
{"formula": "LaCdSnH", "space_group": "P4/nmm", "property": "electric field gradients and quadrupole couplings", "method": {"name": "r²SCAN", "program": "dft", "known_error": "In our tests on 74 crystals, 83 quadrupole couplings of various elements lay typically 10% from the measured ones, and within 25% four times in five, though small ones can be far off."}, "notes": ["The gradients are for atoms at rest. Vzz is the tensor's principal value of largest size. A coupling is the size of eQVzz/h, for the isotope's tabulated quadrupole moment Q (Stone, IAEA, INDC(NDS)-0833, 2021).", "Spin–orbit coupling is left out, which can move the gradients at and beside Sn. In our tests it moved some heavy elements' by next to nothing, and Bi's in Bi₂Se₃ by over half.", "Our tests had no ²H."], "caution": "Some of these results are doubtful; see the notes after them.", "structure": {"origin_choice": 2, "cell": {"a": 4.502, "c": 8.364}, "sites": [["La", "2c", 0.25, 0.25, 0.361], ["Cd", "2a", 0.75, 0.25, 0], ["Sn", "2c", 0.25, 0.25, 0.7745], ["H", "2b", 0.75, 0.25, 0.5]], "relaxed_in": "r²SCAN", "starting_structure": "a guess, made by putting other elements into another crystal's structure, and relaxing or resizing it with learned potentials"}, "values": {"sites": {"La": {"Vzz_1e21_V_per_m2": 5.59, "asymmetry": 0.0, "Vzz_axis": "along c", "isotope": "139La", "quadrupole_coupling_size_MHz": 27.9, "highest_NQR_line_MHz": 5.97}, "Cd": {"Vzz_1e21_V_per_m2": -4.61, "asymmetry": 0.0}, "Sn": {"Vzz_1e21_V_per_m2": 6.88, "asymmetry": 0.0}, "H": {"Vzz_1e21_V_per_m2": -0.14, "asymmetry": 0.0, "isotope": "2H", "quadrupole_coupling_size_MHz": 0.0095, "highest_NQR_line_MHz": 0.0072}}}, "ground_state": {"method": "r²SCAN", "program": "dft", "energy_above_hull_meV_per_atom": 0, "magnetic_order": "none"}, "notes_on_the_results": {"notes": ["At Cd, Sn and H, a coarser mesh of k-points may change the gradient by up to a quarter, or by 0.04 × 10²¹ V/m² where it is small."]}, "run_times": {"this_property": ["r²SCAN single point with electric field gradients (8 atoms, 2,268 k-points): 15 s on 16 vCPUs (Intel Xeon).", "r²SCAN single point with electric field gradients (8 atoms, 1,152 k-points): 27 s on 4 vCPUs (Intel Xeon).", "Together these used 5.8 vCPU-minutes."]}}